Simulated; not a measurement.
{"formula": "RbVO2(SO4)·3H2O", "space_group": "P2_1", "property": "Bader charges", "method": {"name": "r²SCAN, with Bader's analysis of the density", "program": "our DFT code", "known_error": "In our tests on over 100 crystals, our DFT code's and VASP's mean charges of an element differed by 0.01 e in the median, and by about 0.3 e at most, in perchlorates, where our DFT code's match a calculation with all the electrons."}, "notes": ["Sites are numbered by element in the order of the structure's list, and are given only where an element's atoms differ by 0.05 e or more.", "A Bader charge is not an oxidation state: in a salt it's usually smaller, and in an alloy it also counts how the atoms share the space.", "Our own script averages the atoms' charges, and gives any maximum of the density on a bond between two like atoms of a non-metal or metalloid to those atoms.", "The remaining notes are on the crystal's structure and ground state.", "In a chromate or an alkali metal's vanadate, the gap in r²SCAN can be too wide, as four were by 15 to 23% in our tests."], "structure": {"cell": {"a": 6.217, "b": 9.854, "c": 6.709, "beta": 108.01}, "sites": [["Rb", "2a", 0.1933, -0.0026, 0.1858], ["V", "2a", 0.1196, 0.3441, 0.3781], ["H", "2a", 0.0259, 0.11, 0.6513], ["H", "2a", 0.191, 0.612, 0.2665], ["H", "2a", 0.2755, 0.5536, 0.6914], ["H", "2a", 0.3176, 0.4204, 0.8173], ["H", "2a", 0.3909, 0.688, 0.0752], ["H", "2a", 0.4663, 0.1974, 0.6925], ["S", "2a", 0.4182, 0.8482, 0.7333], ["O", "2a", 0.0427, 0.2898, 0.1408], ["O", "2a", 0.066, 0.5547, 0.2842], ["O", "2a", 0.1785, 0.2055, 0.5218], ["O", "2a", 0.1829, 0.8759, 0.589], ["O", "2a", 0.2202, 0.4607, 0.6883], ["O", "2a", 0.38, 0.7091, 0.2129], ["O", "2a", 0.4374, 0.3908, 0.3995], ["O", "2a", 0.4447, 0.7032, 0.7822], ["O", "2a", 0.4672, 0.9322, 0.9198]], "relaxed_in": "r²SCAN", "starting_structure": "a calculated one from the Materials Project"}, "values": {"mean_charges_e": {"Rb": 0.91, "V": 2.3, "H": 0.63, "S": 4.08, "O": -1.23}, "charges_of_unlike_sites_e": {"O1": -0.83, "O2": -1.27, "O3": -0.94, "O4": -1.37, "O5": -1.25, "O6": -1.22, "O7": -1.37, "O8": -1.42, "O9": -1.42}, "mean_basin_volumes_Å3": {"Rb": 25.1, "V": 6.7, "H": 1.9, "S": 3.5, "O": 16.3}}, "ground_state": {"method": "r²SCAN", "program": "our DFT code", "energy_above_hull_meV_per_atom": 4, "magnetic_order": "none"}, "run_times": {"this_property": ["Our DFT code, r²SCAN single point with Bader charges (36 atoms, 100 k-points): 30 s on 16 vCPUs (AMD EPYC)."]}}